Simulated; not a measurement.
{"formula": "MgZn3Se4", "space_group": "P-43m", "property": "a dopant's or impurity's charge states, levels and formation energy", "of": {"defect": "Si on Se's site"}, "series": ["Guests on Se's site in MgZn3Se4 (P-43m)", "Si on Se's site in different crystals"], "results": {"r²SCAN": {"method": {"name": "r²SCAN supercell at one k-point, searched from several starting structures in PBEsol, corrected for its size, and set against HSE06's band edges, with the energies of the states that are stable or nearly so from a larger supercell of 96 atoms", "program": "VASP 6.6.1 for the supercells and the alignment of the band edges, and our DFT code for the host's permittivities, gap in HSE06 and competing phases, with our own scripts for the search, the relaxations and the size correction", "known_error": "As it's run here, against 16 measured levels of s and p elements on a site (12 in Si or Ge), this method was 0.09 eV off on average, or 7% of the gap (34% at worst), where guessing mid-gap is 31% off. That passed our mark. It gave no value for 2 more. The tests of the method as it's run here weren't blind: the calculation, and our rules for which values count, were refined after results on those cases had been seen, though nothing was fitted to them. Formation energies were checked only for 8 interstitial 3d metals in Si, and were 0.43 eV (16%) from measured ones on average, and mostly too low.", "formation_energies": "They are VASP's, all lowered by 0.01 eV, which is our DFT code's difference from it on single points at a charge of 0, each with its own elements. That is because VASP's PAW files here are lighter."}, "values": {"host_band_gap_in_HSE06_eV": 2.64, "stable_charges": [4, 2, 1, 0, -1, -2], "further_charges_may_be_stable": true, "transition_levels": [{"charges": "+4/+2", "above_valence_band_eV": 0.54, "below_conduction_band_eV": 2.1}, {"charges": "+2/+1", "above_valence_band_eV": 0.7, "below_conduction_band_eV": 1.94}, {"charges": "+1/0", "above_valence_band_eV": 0.78, "below_conduction_band_eV": 1.86}, {"charges": "0/-1", "above_valence_band_eV": 1.35, "below_conduction_band_eV": 1.28}, {"charges": "-1/-2", "above_valence_band_eV": 2.54, "below_conduction_band_eV": 0.1}], "formation_energy_with_fermi_level_at_valence_band_top_eV": {"+4": 0.26, "+3": 1.09, "+2": 1.33, "+1": 2.03, "0": 2.81, "-1": 4.17, "-2": 6.71}, "formation_energy_with_fermi_level_in_mid_gap_eV": 2.81, "growth_for_these_energies": {"favours_the_defect": "most", "chemical_potentials_from_elements_at_0_K_eV": {"Si": 0.0, "Se": -1.7}, "in_equilibrium_with": ["the phases into which the crystal would decompose, in its place", "elemental Si", "elemental Zn", "solid ZnSe from the Materials Project"]}, "unpaired_electrons": {"+4": 0, "+2": 0, "+1": 1, "0": null, "-1": 1, "-2": 0}, "capture_of_a_carrier": {"charge_before": -1, "captures": "hole", "zero_phonon_line_eV": 1.35, "relaxation_energy_eV": 0.37, "mean_phonon_energy_meV": 25, "huang_rhys_factor": 14.6, "classical_barrier_to_nonradiative_capture_eV": 0.67, "emission_peak_if_radiative_eV": 0.99, "emission_width_at_300_K_eV": 0.34}}, "bader_charges": {"method": "Bader's partition of r²SCAN's density in our DFT code, on VASP's structures and spins, in units of e. They are usually much smaller than formal charges.", "by_the_cell's_charge": {"+4": {"guest": 1.4, "atom_that_it_replaces": -1.04, "nearest_neighbours": [{"element": "Zn", "count": 1, "mean_charge": 0.6, "in_the_perfect_crystal": 0.84}, {"element": "Se", "count": 3, "mean_charge": -1.07, "in_the_perfect_crystal": -1.04}]}, "+2": {"guest": 0.64, "atom_that_it_replaces": -1.04, "nearest_neighbours": [{"element": "Zn", "count": 2, "mean_charge": 0.56, "in_the_perfect_crystal": 0.84}, {"element": "Se", "count": 2, "mean_charge": -1.05, "in_the_perfect_crystal": -1.04}]}, "+1": {"guest": -0.1, "atom_that_it_replaces": -1.04, "nearest_neighbours": [{"element": "Zn", "count": 3, "mean_charge": 0.65, "in_the_perfect_crystal": 0.84}, {"element": "Se", "count": 1, "mean_charge": -0.98, "in_the_perfect_crystal": -1.04}]}, "0": {"guest": -0.51, "atom_that_it_replaces": -1.04, "nearest_neighbours": [{"element": "Mg", "count": 1, "mean_charge": 1.61, "in_the_perfect_crystal": 1.64}, {"element": "Zn", "count": 3, "mean_charge": 0.64, "in_the_perfect_crystal": 0.84}]}, "−1": {"guest": -0.6, "atom_that_it_replaces": -1.04, "nearest_neighbours": [{"element": "Mg", "count": 1, "mean_charge": 1.61, "in_the_perfect_crystal": 1.64}, {"element": "Zn", "count": 3, "mean_charge": 0.55, "in_the_perfect_crystal": 0.84}]}, "−2": {"guest": -0.76, "atom_that_it_replaces": -1.04, "nearest_neighbours": [{"element": "Mg", "count": 1, "mean_charge": 1.59, "in_the_perfect_crystal": 1.64}, {"element": "Zn", "count": 3, "mean_charge": 0.46, "in_the_perfect_crystal": 0.84}]}}}, "second_code": {"method": "Our DFT code repeated the stable states in r²SCAN as single points on VASP's structures and spins, with its own PAW files and its own energies of the elements. It then searched each for a lower electronic state, with the spin free and the atoms held. The structures, the band edges, any change in a larger supercell and any hydrogen-like estimate are taken from the first calculation, so those aren't checked.", "levels_above_valence_band": {"(+4/+2)": {"VASP_eV": 0.54, "dft_eV": 0.56, "difference_as_percent_of_the_gap": 0.7}, "(+2/+1)": {"VASP_eV": 0.7, "dft_eV": 0.69, "difference_as_percent_of_the_gap": 0.0}, "(+1/0)": {"VASP_eV": 0.78, "dft_eV": 0.81, "difference_as_percent_of_the_gap": 1.1}, "(0/−1)": {"VASP_eV": 1.35, "dft_eV": 1.35, "difference_as_percent_of_the_gap": -0.1}, "(−1/−2)": {"VASP_eV": 2.54, "dft_eV": 2.54, "difference_as_percent_of_the_gap": 0.2}}, "formation_energy_from_the_elements_in_mid_gap": {"VASP_eV": 4.52, "dft_eV": 4.51, "difference_as_percent": -0.2}, "search_by_charge": {"+4": "It found no state more than 0.05 eV lower.", "+2": "It found no state more than 0.05 eV lower.", "+1": "It found no state more than 0.05 eV lower.", "0": "It found no state more than 0.05 eV lower.", "−1": "It found no state more than 0.05 eV lower.", "−2": "It found no state more than 0.05 eV lower."}}, "g0w0": {"method": "Our DFT code ran G₀W₀ from r²SCAN, without spin–orbit coupling, on the host's own cell, with a k-mesh of 3×3×3, and on the defect's closed shells, with the supercell's 48 sites and one k-point. A closed shell's quasiparticle gives the level with the atoms held, and our own code corrects that for the cell's size, taking its charge as a point. VASP's energy of the relaxation that follows is added where an electron leaves, and subtracted where one arrives. A level that takes several electrons at once is the mean of its steps. These levels weren't converged in the cell's size or checked against measurements, and a d or f level can depend strongly on the functional from which G₀W₀ starts.", "host's_gap_eV": 3.07, "levels": {"(+4/+2)": {"r²SCAN's_level_as_percent_of_HSE06's_gap": 20, "G₀W₀'s_level_above_its_valence_band_eV": 0.68, "as_percent_of_its_gap": 22, "steps": [{"from_charge": 4, "to_charge": 3, "G₀W₀'s_level_with_the_atoms_held_eV": 1.73, "r²SCAN's_relaxation_energy_eV": 0.77, "change_in_a_larger_supercell_eV": 0.15}, {"from_charge": 2, "to_charge": 3, "G₀W₀'s_level_with_the_atoms_held_eV": -0.57, "r²SCAN's_relaxation_energy_eV": 1.05, "change_in_a_larger_supercell_eV": -0.24}]}, "(+2/+1)": {"r²SCAN's_level_as_percent_of_HSE06's_gap": 26, "G₀W₀'s_level_above_its_valence_band_eV": 1.03, "as_percent_of_its_gap": 34, "steps": [{"from_charge": 2, "to_charge": 1, "G₀W₀'s_level_with_the_atoms_held_eV": 2.62, "r²SCAN's_relaxation_energy_eV": 1.62, "doubt": "Relaxed from its copy nearest the initial structure, the final state lies 0.10 eV higher in this supercell, so the relaxation energy is unsure by at least that difference.", "change_in_a_larger_supercell_eV": 0.02}]}, "(−1/−2)": {"r²SCAN's_level_as_percent_of_HSE06's_gap": 96, "G₀W₀'s_level_above_its_valence_band_eV": 2.83, "as_percent_of_its_gap": 92, "steps": [{"from_charge": -2, "to_charge": -1, "G₀W₀'s_level_with_the_atoms_held_eV": 2.42, "r²SCAN's_relaxation_energy_eV": 0.4, "change_in_a_larger_supercell_eV": 0.01}]}}}}, "HSE06": {"method": {"name": "HSE06 supercell at one k-point, with the atoms relaxed from where r²SCAN left them after a search in PBEsol, and corrected for its size, with r²SCAN's changes of energy in a larger supercell of 96 atoms", "program": "Our DFT code, after the semilocal runs in VASP 6.6.1, with our own scripts for the search, the relaxations and the size correction", "known_error": "As it's run here, against 18 measured levels of s and p elements on a site (13 in Si or Ge), this method was 0.08 eV off on average, or 9% of the gap (36% at worst), and mostly too high, where guessing mid-gap is 32% off. That passed our mark. The tests of the method as it's run here weren't blind: the calculation, and our rules for which values count, were refined after results on those cases had been seen, though nothing was fitted to them."}, "values": {"host_band_gap_eV": 2.64, "stable_charges": [4, 2, 0, -1, -2], "further_charges_may_be_stable": true, "transition_levels": [{"charges": "+4/+2", "above_valence_band_eV": 0.6, "below_conduction_band_eV": 2.04}, {"charges": "+2/0", "above_valence_band_eV": 0.86, "below_conduction_band_eV": 1.78}, {"charges": "0/-1", "above_valence_band_eV": 1.48, "below_conduction_band_eV": 1.16}, {"charges": "-1/-2", "above_valence_band_eV": 2.53, "below_conduction_band_eV": 0.11}], "capture_of_a_carrier": {"charge_before": -1, "captures": "hole", "zero_phonon_line_eV": 1.48, "relaxation_energy_eV": 0.57, "mean_phonon_energy_meV": null, "huang_rhys_factor": null, "classical_barrier_to_nonradiative_capture_eV": null, "emission_peak_if_radiative_eV": 0.91, "emission_width_at_300_K_eV": null}}}, "DD-RSH-CAM": {"method": {"name": "DD-RSH-CAM supercell at one k-point, with the atoms relaxed from where r²SCAN left them after a search in PBEsol, and also from where the other hybrid did, and corrected for its size, with r²SCAN's changes of energy in a larger supercell of 96 atoms", "program": "Our DFT code, after the semilocal runs in VASP 6.6.1, with our own scripts for the search, the relaxations and the size correction", "known_error": "As it's run here, against 16 measured levels of s and p elements on a site (13 in Si or Ge), this method was 0.10 eV off on average, or 10% of the gap (42% at worst), and mostly too high, where guessing mid-gap is 31% off. That passed our mark. It gave no value for 2 more. The tests of the method as it's run here weren't blind: the calculation, and our rules for which values count, were refined after results on those cases had been seen, though nothing was fitted to them."}, "values": {"host_band_gap_eV": 3.37, "stable_charges": [4, 2, 1, 0, -1, -2], "further_charges_may_be_stable": true, "transition_levels": [{"charges": "+4/+2", "above_valence_band_eV": 0.96, "below_conduction_band_eV": 2.41}, {"charges": "+2/+1", "above_valence_band_eV": 1.24, "below_conduction_band_eV": 2.13}, {"charges": "+1/0", "above_valence_band_eV": 1.29, "below_conduction_band_eV": 2.08}, {"charges": "0/-1", "above_valence_band_eV": 1.86, "below_conduction_band_eV": 1.51}, {"charges": "-1/-2", "above_valence_band_eV": 2.95, "below_conduction_band_eV": 0.42}], "capture_of_a_carrier": {"charge_before": -1, "captures": "hole", "zero_phonon_line_eV": 1.86, "relaxation_energy_eV": 0.45, "mean_phonon_energy_meV": 26, "huang_rhys_factor": 17.2, "classical_barrier_to_nonradiative_capture_eV": 1.1, "emission_peak_if_radiative_eV": 1.41, "emission_width_at_300_K_eV": 0.37}}}}, "agreement": "The functionals r²SCAN, HSE06 and DD-RSH-CAM agree that this defect can turn positive (a donor level) or negative (an acceptor level), but not on its charges: in r²SCAN and DD-RSH-CAM it is stable at a charge of +4, +2, +1, 0, −1 and −2; in HSE06 at +4, +2, 0, −1 and −2. A level counts here however deep it is, and needn't dope the crystal. Further charges may be stable in each. Of the levels that can be compared, (+2/+1) differs most: r²SCAN and DD-RSH-CAM put it 27% and 37% of the way up their gaps, and differ by 10% of the gap. These results aren't independent: the hybrids start from r²SCAN's structures and spins, or from each other's, and try no other charge, and r²SCAN takes HSE06's band edges. At a charge of 0 the two hybrids ended in different structures. Each tried the other's only where its notes say so, and no value of r²SCAN's comes from either. At a charge of 0 their spins differ, with a net moment of 2 μB in r²SCAN, 0 μB in HSE06 and 2 μB in DD-RSH-CAM.", "formation_energy_from_the_elements_in_mid_gap": {"about": "The guest comes from its element at 0 K, and any atom that it replaces returns to its own, so no compound limits their chemical potentials. The Fermi level is in the middle of HSE06's gap, and each method has its own lowest charge there. The elements have r²SCAN's structures and magnetic orders in each method, but for weak moments and moves worth under 0.05 eV, and any change that r²SCAN found in a larger supercell is added in each. Unless it's noted otherwise, the r²SCAN and rev-vdW-DF2 values are VASP's, shifted by our DFT code's difference from it on single points in r²SCAN. The HSE06 value comes from the same code and supercells as its levels, with no dispersion forces. The rev-vdW-DF2 value comes from single points in VASP on r²SCAN's structures and spins, at each charge within 0.5 eV of the lowest in r²SCAN. HSE06's and rev-vdW-DF2's formation energies haven't been checked against measurements.", "r²SCAN": {"program": "VASP, shifted towards our DFT code", "charge": 0, "energy_eV": 4.51}, "HSE06": {"program": "our DFT code", "charge": 0, "energy_eV": 4.63, "by_charge_with_fermi_level_at_valence_band_top_eV": {"+4": 1.71, "+2": 2.9, "0": 4.63, "−1": 6.11, "−2": 8.64}}, "rev-vdW-DF2": {"program": "VASP, shifted towards our DFT code", "charge": 0, "energy_eV": 4.14}, "agreement": {"on_the_sign": "they agree", "spread_eV": 0.49, "spread_as_percent_of_the_mean_size": 11}}, "explaining_quantities": {"about": "These are for the first supercell, and the charges that came out stable, except those whose energy is only an estimate. Each functional relaxes from the last one's structure, and stops once it's predicted to gain under 8 meV more (16 in r²SCAN, after its first step), so distances may be a few hundredths of an Å off its own minimum, or still the last one's. One k-point can split bonds that should be equal, by as much as 6% for a soft centre in a narrow gap, and so a splitting of that size doesn't show a real distortion. A guest's move off its site may be false too. Orbitals are Kohn–Sham ones at the supercell's one k-point, which misses the band edges, and count from that functional's own valence-band top with no correction for the cell's charge, so they aren't transition levels. The nearest atoms needn't all be bonded.", "host_band_edges_on_r²SCAN's_structure_with_the_mean_potentials_aligned": {"r²SCAN": {"valence_band_top_eV": 0.0, "conduction_band_bottom_eV": 2.12}, "HSE06": {"valence_band_top_eV": -0.35, "conduction_band_bottom_eV": 2.29}}, "host_static_permittivity_in_r²SCAN_principal_values": [8.8, 8.8, 8.8], "r²SCAN": {"moments_and_shares": "within VASP's atomic spheres", "nearest_atoms_of_the_replaced_atom_Å": {"Zn": [2.46, 2.46, 2.47], "Mg": [2.54]}, "by_charge": {"+4": {"nearest_atoms_Å": {"Se": [2.34, 2.37, 2.37], "Zn": [2.4]}, "guest_off_its_site_Å": 2.44, "largest_move_of_a_host_atom_Å": 2.58, "the_cell's_moment_μB": 0, "highest_filled_orbital": {"eV": -0.47, "percent_on_the_guest": 3}, "lowest_empty_orbital": {"eV": 2.03, "percent_on_the_guest": 17}}, "+2": {"nearest_atoms_Å": {"Zn": [2.27, 2.53], "Se": [2.45, 2.46]}, "guest_off_its_site_Å": 1.82, "largest_move_of_a_host_atom_Å": 1.39, "the_cell's_moment_μB": 0, "highest_filled_orbital": {"eV": 0.03, "percent_on_the_guest": 17}, "lowest_empty_orbital": {"eV": 2.31, "percent_on_the_guest": 19}}, "+1": {"no_atom_moved_in_this_functional": true, "nearest_atoms_Å": {"Zn": [2.36, 2.5, 2.54], "Se": [2.56]}, "guest_off_its_site_Å": 0.81, "largest_move_of_a_host_atom_Å": 0.75, "the_cell's_moment_μB": 1, "moment_on_the_guest_μB": 0.19, "highest_filled_orbital": {"eV": 0.04, "percent_on_the_guest": 24}, "lowest_empty_orbital": {"eV": 0.88, "percent_on_the_guest": 27}}, "0": {"is_settled": false, "no_atom_moved_in_this_functional": true, "nearest_atoms_Å": {"Zn": [2.36, 2.42, 2.48], "Mg": [2.7]}, "guest_off_its_site_Å": 0.15, "largest_move_of_a_host_atom_Å": 0.17, "the_cell's_moment_μB": 2, "moment_on_the_guest_μB": 0.39, "highest_filled_orbital": {"eV": 0.32, "percent_on_the_guest": 24}, "lowest_empty_orbital": {"eV": 1.02, "percent_on_the_guest": 26}}, "-1": {"no_atom_moved_in_this_functional": true, "nearest_atoms_Å": {"Zn": [2.33, 2.33, 2.33], "Mg": [2.63]}, "guest_off_its_site_Å": 0.16, "largest_move_of_a_host_atom_Å": 0.18, "the_cell's_moment_μB": 1, "moment_on_the_guest_μB": 0.21, "highest_filled_orbital": {"eV": 0.69, "percent_on_the_guest": 24}, "lowest_empty_orbital": {"eV": 1.96, "percent_on_the_guest": 37}}, "-2": {"no_atom_moved_in_this_functional": true, "nearest_atoms_Å": {"Zn": [2.3, 2.3, 2.3], "Mg": [2.47]}, "guest_off_its_site_Å": 0.07, "largest_move_of_a_host_atom_Å": 0.2, "the_cell's_moment_μB": 0, "highest_filled_orbital": {"eV": 1.54, "percent_on_the_guest": 36}, "lowest_empty_orbital": {"eV": 3.74, "percent_on_the_guest": 1}}}}, "HSE06": {"moments_and_shares": "Hirshfeld's and Voronoi's, in our DFT code", "nearest_atoms_of_the_replaced_atom_Å": {"Zn": [2.46, 2.46, 2.47], "Mg": [2.54]}, "by_charge": {"+4": {"nearest_atoms_Å": {"Se": [2.33, 2.35, 2.36], "Zn": [2.4]}, "guest_off_its_site_Å": 2.43, "largest_move_of_a_host_atom_Å": 2.58, "the_cell's_moment_μB": 0, "highest_filled_orbital": {"eV": -0.47, "percent_on_the_guest": 8}, "lowest_empty_orbital": {"eV": 2.62, "percent_on_the_guest": 13}}, "+2": {"nearest_atoms_Å": {"Zn": [2.3, 2.53], "Se": [2.43, 2.44]}, "guest_off_its_site_Å": 1.82, "largest_move_of_a_host_atom_Å": 1.4, "the_cell's_moment_μB": 0, "highest_filled_orbital": {"eV": 0.12, "percent_on_the_guest": 23}, "lowest_empty_orbital": {"eV": 2.93, "percent_on_the_guest": 16}}, "0": {"nearest_atoms_Å": {"Zn": [2.38, 2.39, 2.39], "Se": [2.64], "Mg": [2.92]}, "guest_off_its_site_Å": 0.69, "largest_move_of_a_host_atom_Å": 0.73, "the_cell's_moment_μB": 0, "highest_filled_orbital": {"eV": 0.51, "percent_on_the_guest": 33}, "lowest_empty_orbital": {"eV": 2.52, "percent_on_the_guest": 27}}, "-1": {"nearest_atoms_Å": {"Zn": [2.34, 2.34, 2.35], "Mg": [2.64]}, "guest_off_its_site_Å": 0.15, "largest_move_of_a_host_atom_Å": 0.17, "the_cell's_moment_μB": 1, "moment_on_the_guest_μB": 0.51, "highest_filled_orbital": {"eV": 0.81, "percent_on_the_guest": 32}, "lowest_empty_orbital": {"eV": 2.46, "percent_on_the_guest": 40}}, "-2": {"nearest_atoms_Å": {"Zn": [2.3, 2.3, 2.31], "Mg": [2.46]}, "guest_off_its_site_Å": 0.07, "largest_move_of_a_host_atom_Å": 0.2, "the_cell's_moment_μB": 0, "highest_filled_orbital": {"eV": 1.59, "percent_on_the_guest": 40}, "lowest_empty_orbital": {"eV": 4.32, "percent_on_the_guest": 1}}}}, "DD-RSH-CAM": {"moments_and_shares": "Hirshfeld's and Voronoi's, in our DFT code", "nearest_atoms_of_the_replaced_atom_Å": {"Zn": [2.47, 2.47, 2.47], "Mg": [2.53]}, "by_charge": {"+4": {"nearest_atoms_Å": {"Se": [2.32, 2.34, 2.36], "Zn": [2.44]}, "guest_off_its_site_Å": 2.45, "largest_move_of_a_host_atom_Å": 2.59, "the_cell's_moment_μB": 0, "highest_filled_orbital": {"eV": -0.42, "percent_on_the_guest": 12}, "lowest_empty_orbital": {"eV": 3.19, "percent_on_the_guest": 13}}, "+2": {"nearest_atoms_Å": {"Zn": [2.32, 2.56], "Se": [2.41, 2.43]}, "guest_off_its_site_Å": 1.85, "largest_move_of_a_host_atom_Å": 1.44, "the_cell's_moment_μB": 0, "highest_filled_orbital": {"eV": 0.31, "percent_on_the_guest": 25}, "lowest_empty_orbital": {"eV": 3.52, "percent_on_the_guest": 15}}, "+1": {"nearest_atoms_Å": {"Zn": [2.4, 2.56, 2.61], "Se": [2.51]}, "guest_off_its_site_Å": 0.85, "largest_move_of_a_host_atom_Å": 0.78, "the_cell's_moment_μB": 1, "moment_on_the_guest_μB": 0.46, "highest_filled_orbital": {"eV": 0.31, "percent_on_the_guest": 37}, "lowest_empty_orbital": {"eV": 2.19, "percent_on_the_guest": 40}}, "0": {"nearest_atoms_Å": {"Zn": [2.4, 2.47, 2.55], "Mg": [2.72]}, "guest_off_its_site_Å": 0.15, "largest_move_of_a_host_atom_Å": 0.17, "the_cell's_moment_μB": 2, "moment_on_the_guest_μB": 0.99, "highest_filled_orbital": {"eV": 0.67, "percent_on_the_guest": 37}, "lowest_empty_orbital": {"eV": 2.37, "percent_on_the_guest": 39}}, "-1": {"nearest_atoms_Å": {"Zn": [2.36, 2.36, 2.37], "Mg": [2.63]}, "guest_off_its_site_Å": 0.16, "largest_move_of_a_host_atom_Å": 0.16, "the_cell's_moment_μB": 1, "moment_on_the_guest_μB": 0.52, "highest_filled_orbital": {"eV": 1.04, "percent_on_the_guest": 35}, "lowest_empty_orbital": {"eV": 3.08, "percent_on_the_guest": 41}}, "-2": {"nearest_atoms_Å": {"Zn": [2.32, 2.32, 2.32], "Mg": [2.46]}, "guest_off_its_site_Å": 0.06, "largest_move_of_a_host_atom_Å": 0.19, "the_cell's_moment_μB": 0, "highest_filled_orbital": {"eV": 1.79, "percent_on_the_guest": 41}, "lowest_empty_orbital": {"eV": 5.05, "percent_on_the_guest": 1}}}}}, "structure": {"host": {"relaxed_in": "r²SCAN", "relaxed_by": "our DFT code", "cell": {"a": 5.738}, "sites": [["Mg", "1a", 0, 0, 0], ["Zn", "3c", 0, 0.5, 0.5], ["Se", "4e", 0.2562, 0.2562, 0.2562]], "starting_structure": "an ordered model of a disordered alloy, made by putting other elements into a structure from the Materials Project or the Crystallography Open Database and relaxing it with the learned potential PET-OMat"}, "defect_in_r²SCAN": {"supercell_vectors_Å": [[-5.738, -5.738, 5.738], [-5.738, 5.738, 5.738], [-5.738, 0.0, -11.475]], "the_16_nearest_atoms_from_the_guest_by_charge_Å": {"+4": [["Se", 1.22, 1.4, 1.41], ["Se", -1.35, -1.3, 1.44], ["Se", 1.46, -1.52, -1.08], ["Zn", -0.36, 0.32, -2.35], ["Zn", -0.09, -2.93, -2.53], ["Zn", -2.87, -2.72, 0.09], ["Mg", 2.96, 0.0, -2.65], ["Zn", 2.84, 2.86, 0.11], ["Mg", 2.74, -0.02, 3.0], ["Zn", 0.02, -2.82, 3.05], ["Zn", -0.13, 2.85, 3.08], ["Zn", 2.95, -2.98, 0.37], ["Mg", -2.91, 0.08, 3.04], ["Se", -1.37, -1.29, -3.92], ["Se", 1.25, 1.43, -4.03], ["Zn", 0.18, 3.33, -2.99]], "+2": [["Zn", 1.12, -1.13, -1.62], ["Se", 2.1, 0.61, 1.09], ["Se", -0.48, -2.15, 1.1], ["Zn", -1.78, 1.79, 0.07], ["Mg", -1.99, -0.84, 2.72], ["Zn", 0.94, 2.11, 2.72], ["Se", -0.35, 3.47, 1.13], ["Se", -3.52, 0.43, 1.14], ["Mg", -2.18, -1.08, -3.34], ["Zn", -1.92, -3.67, -0.29], ["Se", -0.41, 0.58, 4.11], ["Zn", 3.76, 1.96, -0.27], ["Se", 2.73, -2.69, -2.03], ["Se", 2.28, 3.36, -1.64], ["Zn", 1.22, 2.35, -3.51], ["Se", -3.47, -2.36, -1.65]], "+1": [["Zn", -2.25, 0.5, 0.54], ["Zn", 1.35, 0.85, -1.93], ["Zn", 1.39, -1.96, 0.83], ["Se", -0.02, 1.83, 1.79], ["Mg", -1.76, -1.84, -1.83], ["Se", 2.83, -0.57, 2.23], ["Se", 2.84, 2.3, -0.64], ["Zn", 1.34, 3.68, 0.7], ["Zn", 1.36, 0.76, 3.66], ["Se", -0.23, 2.14, -3.38], ["Se", -0.1, -3.44, 2.14], ["Se", -3.34, 2.32, -0.57], ["Se", -3.35, -0.6, 2.35], ["Mg", -1.55, -1.93, 3.57], ["Zn", 4.23, 0.81, 0.75], ["Se", 2.64, -0.57, -3.46]], "0, not settled": [["Zn", -1.63, 1.17, 1.24], ["Zn", 1.42, 1.19, -1.55], ["Zn", 1.44, -1.59, 1.25], ["Mg", -1.59, -1.55, -1.54], ["Se", -0.09, 2.66, 2.66], ["Se", 2.75, -0.08, 2.7], ["Se", 2.77, 2.71, -0.11], ["Se", -0.06, 2.64, -2.98], ["Se", -0.04, -3.01, 2.66], ["Se", -3.05, 2.71, -0.08], ["Se", -3.08, -0.11, 2.75], ["Se", 2.78, -3.07, -0.13], ["Se", 2.8, -0.12, -3.08], ["Se", -0.09, -3.01, -3.0], ["Se", -3.02, -3.04, -0.07], ["Se", -3.02, -0.08, -3.03]], "-1": [["Zn", 1.21, -1.57, 1.23], ["Zn", 1.21, 1.23, -1.57], ["Zn", -1.61, 1.2, 1.18], ["Mg", -1.57, -1.48, -1.5], ["Se", -0.15, 2.71, 2.69], ["Se", 2.69, -0.09, 2.71], ["Se", 2.7, 2.72, -0.12], ["Se", 2.71, -0.07, -3.05], ["Se", 2.72, -3.06, -0.08], ["Se", -0.09, -3.06, 2.75], ["Se", -0.11, 2.75, -3.06], ["Se", -3.09, -0.07, 2.73], ["Se", -3.1, 2.76, -0.08], ["Se", -0.13, -2.99, -2.98], ["Se", -3.03, -3.01, -0.08], ["Se", -3.06, -0.06, -3.02]], "-2": [["Zn", 1.33, 1.34, -1.31], ["Zn", -1.32, 1.34, 1.32], ["Zn", 1.3, -1.36, 1.33], ["Mg", -1.41, -1.43, -1.42], ["Se", 2.85, 0.03, 2.86], ["Se", -2.91, 0.06, 2.82], ["Se", 2.83, 0.05, -2.9], ["Se", 2.88, 2.88, 0.03], ["Se", 0.02, 2.89, 2.89], ["Se", 2.84, -2.94, 0.06], ["Se", -2.92, 2.86, 0.06], ["Se", 0.06, 2.86, -2.92], ["Se", 0.06, -2.95, 2.86], ["Se", -2.92, 0.02, -2.93], ["Se", -2.91, -2.94, 0.02], ["Se", 0.02, -2.95, -2.92]]}}}, "notes": {"on all the methods": ["Charges from +4 to −2 were calculated, in a supercell of 48 atoms whose images lie 9.9 Å apart. There, at one mean-value k-point, away from Γ, VASP relaxed 116 defect structures with PBEsol, and then, with r²SCAN, the best at each charge that the defect held. A relaxation stops, often at its first step in the second functional, once it is predicted to gain under 4 meV more in the first or 8 meV in the second (16 after its first step), and that gain is counted. One that runs out of steps may have up to 50 meV left. The size correction (after Kumagai and Oba) uses a static permittivity of 8.8. Of the structures in PBEsol, 60 began from random distortions, at charges of +4, +3, +2, +1, 0, −1 and −2. Where PBEsol left other forms near the best there, the lowest few were relaxed in r²SCAN too. Last, twelve in PBEsol began from the best structure of a nearby charge. That stage found no clearly lower state that is counted. Since the first supercell's size can decide between close structures, seven more of them, at charges of +4, +3 and +2, were relaxed in r²SCAN in a larger one too. So were two that came of relaxing a winner's structure at a nearby charge in the first supercell, at charges of +4 and +3. For the charge +4 such a structure lies 0.27 eV (10% of HSE06's gap) below the earlier choice there, and 0.22 eV below it in the first supercell. It began from a structure that had won at +2, and takes the earlier one's place in both cells. For the charge +2 such a structure lies 0.15 eV (6% of HSE06's gap) below the earlier choice there, and about level with it in the first supercell. It takes that one's place in both cells. A structure that was replaced didn't go on to the hybrids, in which it could be the lower.", "No charge more positive than +4 was calculated, though it may reach one, so a level may be missing, and the formation energy too high.", "Only the nearest neighbours are listed, so longer bonds may be left out.", "Every value leaves out spin–orbit coupling, which in r²SCAN narrows the host's gap by 0.12 eV (6%).", "The host was relaxed with its symmetry kept. On a coarser k-mesh that both codes took, VASP's gap with the supercell's PAW files differs from our DFT code's in HSE06 by −0.017 eV (−0.7%), and in DD-RSH-CAM by −0.040 eV (−1.2%).", "DD-RSH-CAM's share of exact exchange comes from the electronic permittivity in r²SCAN, and wasn't made self-consistent. Fitted to the screening in the random-phase approximation on r²SCAN's bands, its inverse range is 1.21 Å⁻¹.", "The search can still miss a lower structure. In 91 settled defects of a random sample, twelve further random starting structures at each charge that they held lowered the least energy at some Fermi level by over 0.1 eV in 11, in r²SCAN's first supercell. The median of those falls was 0.4 eV (17% of the gap), and the largest 1.9 eV. Counting unstable charges too, 27 of 424 states fell by over 0.1 eV. This record's values include no such further random structures.", "To scale any error here, 0.1 eV is 3.8% of this crystal's gap in HSE06. The tests and other runs of ours that the methods' notes cite mostly used earlier builds of the programs."], "on r²SCAN": ["Aligned by the mean electrostatic potential, HSE06's valence-band top lies 0.35 eV below r²SCAN's, and its conduction-band bottom 0.17 eV above r²SCAN's, whose gap is 2.12 eV with the supercell's settings. Unless it is said below, a deep level stays put while those edges move, so its depth changes by that edge's shift.", "With r²SCAN, VASP also relaxed the states that are stable or nearly so in a larger supercell, of 96 atoms whose images lie 14.1 Å apart, and corrected them likewise. That changed their energies by +0.03 eV at +4, +0.18 eV at +3, −0.06 eV at +2, −0.04 eV at +1, −0.03 eV at 0, 0.00 eV at −1, +0.02 eV at −1 with the hole trapped and +0.01 eV at −2. The results include those changes, while the structures and the relaxation that follows a capture are the first cell's. Any other charge takes the change of the nearest one that was repeated without a trapped carrier, or of that one's earlier structure where the larger cell chose another. Counting from the valence-band top, and with the structures that the larger cell chose, the first cell alone gave (+4/+2) at 0.59 eV; (+2/+1) at 0.67 eV; (+1/0) at 0.78 eV; (0/−1) at 1.32 eV; (−1/−2) at 2.53 eV.", "The level (+4/+2) takes more than one electron at once (negative U), and there the charge +3 lies 0.30 eV higher.", "At a charge of −2, it has 3 Zn at 2.30 Å and 1 Mg at 2.47 Å, where Se had 3 Zn at 2.46 Å and 1 Mg at 2.55 Å. At a charge of −1, with one unpaired electron and 49% of the atoms' spin on one Si, it has 3 Zn at 2.33 Å and 1 Mg at 2.63 Å, where Se had 3 Zn at 2.46 Å and 1 Mg at 2.55 Å. At a charge of 0, with two unpaired electrons and 42% of the atoms' spin on one Si, it has 3 Zn at 2.36 to 2.48 Å and 1 Mg at 2.70 Å, where Se had 3 Zn at 2.46 Å and 1 Mg at 2.55 Å. At a charge of +1, with one unpaired electron and 37% of the atoms' spin on one Si, it has 3 Zn at 2.36 to 2.54 Å and 1 Se at 2.56 Å, where Se had 3 Zn at 2.46 Å and 1 Mg at 2.55 Å (of which 1 Mg is now 3.14 Å away), and lies 0.8 Å off the site, and one Zn atom has moved 0.8 Å off its site. At a charge of +2, it has 2 Zn at 2.27 to 2.53 Å and 2 Se at 2.45 Å, where Se had 3 Zn at 2.46 Å and 1 Mg at 2.55 Å (of which 1 Mg is now 4.13 Å away and 1 Zn is now 4.40 Å away), and lies 1.8 Å off the site, and one Zn atom has moved 1.4 Å off its site.", "These energies put the crystal 14 meV per atom above its competing phases of other formulas, which is within the functional's error, so it is taken as level with them, which narrows the chemical potentials' range or fixes them.", "At a charge of −1 the defect can capture a hole from the valence-band top, which frees 1.35 eV. The atoms then move, by 3.1 amu^½ Å in mass-weighted distance, and give 0.37 eV to phonons, so the emission peaks at 0.99 eV. Of that relaxation, 0.10 eV is the correction for the cell's size, mostly for the ions' polarisation beyond it. The motion and its forces are only those within the cell. By the forces that set off that motion, the phonons' mean energy is 25 meV, and so the Huang–Rhys factor is 15. That makes the band 0.23 eV wide at half its height in the cold, and 0.34 eV at 300 K. The two states' parabolas cross 0.67 eV up, which is the classical barrier to capture without light. Any error in HSE06's gap passes into these energies. Stiff modes rule the phonons' mean energy, so the Huang–Rhys factor is a lower bound. In our tests of an earlier version of this method in GaN, emission peaks were 0.15 to 0.9 eV too low, or 4 to 26% of its gap.", "The spin isn't settled, since in the first supercell, with no unpaired electrons the charge of 0 lies only about 0.04 eV higher than with two. That near the conduction-band bottom, and at so high a charge, (−1/−2) may not lie in the gap at all, given the error of the correction for the cell's size.", "The size correction reaches 2.6 eV in the first supercell, so the energy at a charge of +4 is less sure. The level (−1/−2) lies inside r²SCAN's own conduction band, and would leave the gap if it moved with that edge to HSE06's. The charge +1 is stable by only 0.04 eV, which is within this method's error, so it may not be stable at all. Its structure at a charge of +4 isn't described here, and may differ by bonds that are broken or made. HSE06 often makes so wide a gap too narrow, by a few tenths of an eV or, in the widest, by over 2 eV, so levels may lie further from one edge or both than is given, and one just inside the true gap may be missed. The edges' error also passes into the formation energies of charged states, and of those with a shallow or localised carrier.", "The chemical potentials rest on energies at 0 K in r²SCAN, by our DFT code, of the elements, the host and any competing phases, each relaxed within its symmetry and searched for lower magnetic states in small cells. Those phases were picked from lists of known and predicted crystals by earlier calculations and learned potentials' estimates, so one may have been missed. Unmeasured cells that seem to be only the host with a little of the guest weren't counted."], "on HSE06": ["Our DFT code then relaxed the perfect cell and nine of the defect's structures in HSE06, on the same lattice. The perfect cell's atoms hardly moved. The valence-band top and the gap of 2.64 eV are HSE06's by our DFT code for the crystal's own cell, whose atoms were relaxed likewise, but on a k-mesh and with its symmetry kept. That hardly changed the gap.", "At each structure's end our DFT code searched for a lower electronic state, with the net spin free. The atoms were held in that search, so it can miss a state that is lower only once they have moved. For the states that count it found none more than 0.03 eV lower.", "With r²SCAN, VASP also relaxed the states that are stable or nearly so in a larger supercell, of 96 atoms whose images lie 14.1 Å apart, and corrected them likewise. That changed their energies by +0.03 eV at +4, +0.18 eV at +3, −0.06 eV at +2, −0.04 eV at +1, −0.03 eV at 0, 0.00 eV at −1 and +0.01 eV at −2. HSE06 wasn't run in that cell, and its energies at those charges are given the same changes. Any other charge takes the change of the nearest one that was repeated without a trapped carrier, or of that one's earlier structure where the larger cell chose another. Where its own hole is spread and not trapped, that state takes the change of the one without it.", "As the Fermi level rises through the gap, the defect's charge goes from +4 to +2, then 0, then −1, then −2. (+4/+2) lies 0.60 eV above the valence-band top and 2.04 eV below the conduction-band bottom. It takes more than one electron at once (negative U), and there the charge +3 lies 0.33 eV higher. (+2/0) lies 0.86 eV above the valence-band top and 1.78 eV below the conduction-band bottom. It takes more than one electron at once, but there the charge +1 lies 0.02 eV higher, so near that a negative U isn't shown. (0/−1) lies 1.48 eV above the valence-band top and 1.16 eV below the conduction-band bottom. (−1/−2) lies 2.53 eV above the valence-band top and 0.11 eV below the conduction-band bottom.", "Counting from the valence-band top, the study from r²SCAN's energies, in the same gap, has (+4/+2) at 0.54 eV; (+2/+1) at 0.70 eV; (+1/0) at 0.78 eV; (0/−1) at 1.35 eV; (−1/−2) at 2.54 eV.", "At a charge of −2, it has 3 Zn at 2.30 Å and 1 Mg at 2.46 Å, where Se had 3 Zn at 2.46 Å and 1 Mg at 2.55 Å. At a charge of −1, with one unpaired electron and 50% of the atoms' spin on one Si, it has 3 Zn at 2.34 Å and 1 Mg at 2.64 Å, where Se had 3 Zn at 2.46 Å and 1 Mg at 2.55 Å. At a charge of 0, it has 3 Zn at 2.39 Å, 1 Se at 2.64 Å and 1 Mg at 2.92 Å, where Se had 3 Zn at 2.46 Å and 1 Mg at 2.55 Å, and lies 0.7 Å off the site, and one Zn atom has moved 0.7 Å off its site. At a charge of +2, it has 2 Zn at 2.30 to 2.53 Å and 2 Se at 2.43 Å, where Se had 3 Zn at 2.46 Å and 1 Mg at 2.55 Å (of which 1 Mg is now 4.15 Å away and 1 Zn is now 4.41 Å away), and lies 1.8 Å off the site, and one Zn atom has moved 1.4 Å off its site. At a charge of +4, it has 3 Se at 2.33 to 2.36 Å and 1 Zn at 2.40 Å, where Se had 3 Zn at 2.46 Å and 1 Mg at 2.55 Å (of which 1 Mg is now 4.61 Å away and 2 Zn are now 4.49 to 4.66 Å away), and lies 2.4 Å off the site, and one Zn atom has moved 2.6 Å off its site.", "The defect's own relaxation in HSE06 gained 0.01 eV at +4, 0.02 eV at +3, 0.01 eV at +2, 0.02 eV at +1, 0.01 eV at 0, 0.01 eV at −1 and 0.01 eV at −2.", "At a charge of −1 the defect can capture a hole from the valence-band top, which frees 1.48 eV. The atoms then move, by 11.4 amu^½ Å in mass-weighted distance, and give 0.57 eV to phonons, so the emission peaks at 0.91 eV. Of that relaxation, 0.10 eV is the correction for the cell's size, mostly for the ions' polarisation beyond it. The motion and its forces are only those within the cell. Any error in HSE06's gap passes into these energies. So this capture's relaxation probably includes a step from one well to another, which one pair of parabolas doesn't describe, and no phonon energy, Huang–Rhys factor, barrier or width is given. This hybrid's light, as it's calculated here, wasn't checked against measurement.", "That near the conduction-band bottom, and at so high a charge, (−1/−2) may not lie in the gap at all, given the error of the correction for the cell's size.", "HSE06 often makes so wide a gap too narrow, by a few tenths of an eV or, in the widest, by over 2 eV, so levels may lie further from one edge or both than is given, and one just inside the true gap may be missed.", "At a charge of +4 it has moved so far that it is really an interstitial beside a vacancy."], "on DD-RSH-CAM": ["Our DFT code then relaxed the perfect cell and ten of the defect's structures in DD-RSH-CAM, on the same lattice. The perfect cell's atoms moved by up to 0.02 Å, which gained 0.03 eV, and the defect's structures were given the same moves beforehand. The valence-band top and the gap of 3.37 eV are DD-RSH-CAM's by our DFT code for the crystal's own cell, whose atoms were relaxed likewise, but on a k-mesh and with its symmetry kept. That widened the gap by 0.01 eV. DD-RSH-CAM's share of exact exchange falls from 100% at short range to 17% at long range, which is the inverse of the crystal's electronic permittivity, and is half way between at 0.4 Å.", "At each structure's end our DFT code searched for a lower electronic state, with the net spin free. The atoms were held in that search, so it can miss a state that is lower only once they have moved. For the states that count it found none more than 0.03 eV lower.", "At a charge of 0 the defect was also relaxed from the structure and spin that it has in HSE06, which gave no clearly lower state that it holds tightly.", "With r²SCAN, VASP also relaxed the states that are stable or nearly so in a larger supercell, of 96 atoms whose images lie 14.1 Å apart, and corrected them likewise. That changed their energies by +0.03 eV at +4, +0.18 eV at +3, −0.06 eV at +2, −0.04 eV at +1, −0.03 eV at 0, 0.00 eV at −1 and +0.01 eV at −2. DD-RSH-CAM wasn't run in that cell, and its energies at those charges are given the same changes. Any other charge takes the change of the nearest one that was repeated without a trapped carrier, or of that one's earlier structure where the larger cell chose another. Where its own hole is spread and not trapped, that state takes the change of the one without it.", "As the Fermi level rises through the gap, the defect's charge goes from +4 to +2, then +1, then 0, then −1, then −2. (+4/+2) lies 0.96 eV above the valence-band top and 2.41 eV below the conduction-band bottom. It takes more than one electron at once (negative U), and there the charge +3 lies 0.34 eV higher. (+2/+1) lies 1.24 eV above the valence-band top and 2.13 eV below the conduction-band bottom. (+1/0) lies 1.29 eV above the valence-band top and 2.08 eV below the conduction-band bottom. (0/−1) lies 1.86 eV above the valence-band top and 1.51 eV below the conduction-band bottom. (−1/−2) lies 2.95 eV above the valence-band top and 0.42 eV below the conduction-band bottom.", "Counting from the valence-band top, the study from r²SCAN's energies, in HSE06's gap of 2.6 eV, has (+4/+2) at 0.54 eV; (+2/+1) at 0.70 eV; (+1/0) at 0.78 eV; (0/−1) at 1.35 eV; (−1/−2) at 2.54 eV. That puts (+4/+2) 2.10 eV, (+2/+1) 1.94 eV, (+1/0) 1.86 eV, (0/−1) 1.29 eV and (−1/−2) 0.10 eV below HSE06's conduction-band bottom.", "At a charge of −2, it has 3 Zn at 2.32 Å and 1 Mg at 2.46 Å, where Se had 3 Zn at 2.47 Å and 1 Mg at 2.53 Å. At a charge of −1, with one unpaired electron and 51% of the atoms' spin on one Si, it has 3 Zn at 2.36 Å and 1 Mg at 2.63 Å, where Se had 3 Zn at 2.47 Å and 1 Mg at 2.53 Å. At a charge of 0, with two unpaired electrons and 49% of the atoms' spin on one Si, it has 3 Zn at 2.40 to 2.55 Å and 1 Mg at 2.72 Å, where Se had 3 Zn at 2.47 Å and 1 Mg at 2.53 Å. At a charge of +1, with one unpaired electron and 46% of the atoms' spin on one Si, it has 3 Zn at 2.40 to 2.61 Å and 1 Se at 2.51 Å, where Se had 3 Zn at 2.47 Å and 1 Mg at 2.53 Å (of which 1 Mg is now 3.18 Å away), and lies 0.8 Å off the site, and one Zn atom has moved 0.8 Å off its site. At a charge of +2, it has 2 Zn at 2.32 to 2.56 Å and 2 Se at 2.42 Å, where Se had 3 Zn at 2.47 Å and 1 Mg at 2.53 Å (of which 1 Mg is now 4.16 Å away and 1 Zn is now 4.39 Å away), and lies 1.9 Å off the site, and one Zn atom has moved 1.4 Å off its site.", "The defect's own relaxation in DD-RSH-CAM gained 0.04 eV at +4, 0.03 eV at +3, 0.05 eV at +2, 0.06 eV at +1, 0.03 eV at 0, 0.01 eV at −1 and 0.01 eV at −2.", "At a charge of −1 the defect can capture a hole from the valence-band top, which frees 1.86 eV. The atoms then move, by 3.6 amu^½ Å in mass-weighted distance, and give 0.45 eV to phonons, so the emission peaks at 1.41 eV. Of that relaxation, 0.11 eV is the correction for the cell's size, mostly for the ions' polarisation beyond it. The motion and its forces are only those within the cell. By the forces that set off that motion, the phonons' mean energy is 26 meV, and so the Huang–Rhys factor is 17. That makes the band 0.26 eV wide at half its height in the cold, and 0.37 eV at 300 K. The two states' parabolas cross 1.1 eV up, which is the classical barrier to capture without light. Any error in DD-RSH-CAM's gap passes into these energies. Stiff modes rule the phonons' mean energy, so the Huang–Rhys factor is a lower bound. This hybrid's light, as it's calculated here, wasn't checked against measurement.", "The charge +1 is stable by only 0.03 eV, which is within this method's error, so it may not be stable at all."]}, "run_times": ["HSE06 single point, with a search for lower states, in our DFT code, 2 runs (48 atoms): 101 to 113 s each on 8 vCPUs (AMD EPYC, Intel Xeon).", "HSE06 relaxation, with a search for lower states, in our DFT code, 11 runs (48 atoms): 54 to 1,099 s each on 8 vCPUs (AMD EPYC, Intel Xeon).", "HSE06 band edges of the host in our DFT code (8 atoms): 8 s on 16 vCPUs (AMD EPYC).", "HSE06 relaxation of the host's own cell in our DFT code (8 atoms): 14 s on 8 vCPUs (AMD EPYC).", "HSE06 band edges of the host in our DFT code (8 atoms): 13 s on 8 vCPUs (AMD EPYC).", "DD-RSH-CAM single point, with a search for lower states, in our DFT code, 2 runs (48 atoms): 151 to 581 s each on 8 vCPUs (AMD EPYC, Intel Xeon).", "DD-RSH-CAM relaxation, with a search for lower states, in our DFT code, 11 runs (48 atoms): 108 to 1,516 s each on 8 vCPUs (AMD EPYC, Intel Xeon).", "DD-RSH-CAM band edges of the host in our DFT code (8 atoms): 13 s on 16 vCPUs (AMD EPYC).", "DD-RSH-CAM relaxation of the host's own cell in our DFT code (8 atoms): 32 s on 8 vCPUs (Intel Xeon).", "DD-RSH-CAM band edges of the host in our DFT code (8 atoms): 18 s on 8 vCPUs (Intel Xeon).", "HSE06 single point of a reference in our DFT code, 2 runs (2 to 3 atoms): 7 to 17 s each on 8 vCPUs (AMD EPYC).", "r²SCAN single point, with a search for lower states, in our DFT code, 7 runs (48 atoms): 38 to 99 s each on 8 vCPUs (AMD EPYC, Intel Xeon).", "r²SCAN single point of a reference in our DFT code, 2 runs (2 to 3 atoms): 3 s each on 8 vCPUs (AMD EPYC).", "G₀W₀ of the host in our DFT code (8 atoms): 21 s on 16 vCPUs (Intel Xeon).", "G₀W₀ of a doped supercell in our DFT code, 3 runs (48 atoms): 70 to 189 s each on 16 vCPUs (AMD EPYC)."]}